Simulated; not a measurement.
{"formula": "MgBeSn2As4", "space_group": "I-4", "property": "point defect", "of": {"defect": "Sb on Sn's site", "site": ["Sn", "2b", 0, 0, 0.5]}, "method": {"name": "HSE06 supercell at one k-point, with the atoms held where r²SCAN+rVV10 left them after a search in PBEsol, and corrected for its size", "program": "VASP 6.6.1, with our DFT code for the band gap and the permittivities, and pydefect 0.10.1 for the correction"}, "notes": ["Charges from +1 to −1 were calculated, in a supercell of 48 atoms whose images lie 10.9 Å apart. There, at one mean-value k-point, away from Γ, VASP relaxed eleven defect structures with PBEsol, and then, with r²SCAN+rVV10, the best at each charge that the defect held. A relaxation stops, often at its first step in the second functional, once it is predicted to gain under 4 meV more in the first or 8 meV in the second, and that gain is counted. One that runs out of steps may have up to 50 meV left. The size correction (after Kumagai and Oba) uses a static permittivity of 13.0 to 13.3 by axis. Of two sites it is on the one that is lowest at a charge of +1, by 0.18 eV in PBEsol. Its other charges were started only there, and on another site its levels may differ.", "Only the nearest neighbours are listed, so longer bonds may be left out.", "A shallow level's depth isn't the hybrid's own, since the model takes its mass and permittivity from the study in r²SCAN.", "The remaining notes are on the crystal's structure and ground state.", "With spin–orbit coupling a gap in r²SCAN+rVV10 is usually too narrow, so it needn't be nearer the real one than the gap without."], "caution": "The crystal's structure or ground state is in some doubt; see the notes after the results.", "values": {"host_band_gap_eV": 1.27, "stable_charges": [1, 0], "transition_levels": [{"charges": "+1/0", "above_valence_band_eV": 1.26, "below_conduction_band_eV": 0.01, "kind": "shallow donor"}]}, "structure": {"cell": {"a": 5.787, "c": 11.729}, "sites": [["Mg", "2a", 0, 0, 0], ["Be", "2c", 0, 0.5, 0.25], ["Sn", "2b", 0, 0, 0.5], ["Sn", "2d", 0, 0.5, 0.75], ["As", "8g", 0.2217, 0.273, 0.1341]], "relaxed_in": "r²SCAN+rVV10", "starting_structure": "a calculated one from the Open Quantum Materials Database"}, "ground_state": {"method": "r²SCAN+rVV10", "program": "our DFT code", "energy_above_hull_meV_per_atom": 23, "magnetic_order": "none"}, "notes_on_the_results": {"notes": ["VASP then ran HSE06 on three of the defect's structures and on the perfect cell, with the atoms held. Those are the states that were stable in r²SCAN or might become so, and the hybrid hasn't tested any other charge. The valence-band top is the perfect cell's highest level, moved by r²SCAN's step from its k-point to the true top, and the gap of 1.3 eV is HSE06's by our DFT code. These values leave out spin–orbit coupling, which narrows the ground state's gap by 0.10 eV.", "As the Fermi level rises through the gap, the defect's charge goes from +1 to 0. (+1/0) is shallow: no deeper state of its electron was found, and a hydrogen-like model with a calculated band mass of 0.13 free-electron masses binds it by roughly 0.01 eV. No negative state was found to be stable in the gap (though the crossing (+1/−1) lies only 0.30 eV inside the conduction band).", "Counting from the valence-band top, the study from r²SCAN+rVV10's energies, in the same gap, has (+1/0) at 1.11 eV.", "At a charge of +1, it has 4 As at 2.62 Å, where Sn had 4 As at 2.61 Å.", "The remaining notes are on the crystal's structure and ground state.", "At its size, the gap in r²SCAN+rVV10 is typically 20 to 40% too narrow, by our tests, and can be under half the real one."], "on_the_method": {"known_error": "Twenty donors' levels were 0.13 eV from measured ones on average, but the eight deeper than 0.1 eV were 0.3 off and the worst 1.2."}}, "run_times": {"this_property": ["Our DFT code, r²SCAN single point, 2 runs (8 atoms): 7 s (200 k-points) and 8 s (4×4×4 k-mesh) on 4 vCPUs.", "Our DFT code, r²SCAN single point with band energies, 2 runs (8 atoms, 128 k-points): 10 s (bands at 8 k-points) and 16 s (bands at 97 k-points) on 4 vCPUs.", "Our DFT code, HSE06 single point with band energies (8 atoms, 75 k-points, bands at 2 k-points): 49 s on 16 vCPUs (AMD EPYC).", "Our DFT code, r²SCAN single point with band energies (8 atoms, 5×5×5 k-mesh, bands at 4 k-points): 8 s on 4 vCPUs (Intel Xeon 6975P-C).", "Our DFT code, r²SCAN DFPT Γ-point phonons, permittivity and Born charges with their ground state (8 atoms, 128 k-points, 9×9×9 k-mesh for the density and further k-points of its own for the field's response): 9.2 min on 4 vCPUs (Intel Xeon Platinum 8259CL).", "pydefect, finite-size charge corrections, 12 runs: 2 to 3 s each on 4 vCPUs (AMD EPYC), summing to 31 s.", "Its runs, timed or not, include those on the perfect crystal, and the semilocal search for the defect's structures."]}}